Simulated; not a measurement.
{"formula": "Zr3Al3N", "space_group": "Fd-3m", "property": "vacancy", "of": {"defect": "Al vacancy", "site": ["Al", "16c", 0, 0, 0], "charge": 0}, "method": {"name": "r²SCAN supercell, relaxed in a fixed cell", "program": "dft", "known_error": "In 25 pure metals the vacancy's energy was 0.3 eV from the measured one on average and up to 1.1 eV off; no alloy or metallic compound was checked, and of magnetic compounds only two oxides, whose O vacancies were 0.3 and 0.9 eV too high."}, "notes": ["It is in a supercell of 56 atoms that repeats every 8.7 Å.", "In the compound the chemical potential of Al is at most its element's, and wherever it is lower, the vacancy costs less by as much.", "An element's sites are numbered in the order in which the structure lists them."], "values": {"formation_energy_with_its_atom_put_in_its_element_eV": 1.8, "the_same_with_no_atom_moved_eV": 2.31, "element_as": "fcc Al (space group Fm-3m)", "change_of_net_moment_muB": 0.0}, "structure": {"origin_choice": 2, "cell": {"a": 12.261}, "sites": [["Zr", "48f", 0.4402, 0.125, 0.125], ["Al", "16c", 0, 0, 0], ["Al", "32e", 0.2094, 0.2094, 0.2094], ["N", "16d", 0.5, 0.5, 0.5]], "relaxed_in": "r²SCAN", "starting_structure": "a calculated one from the Alexandria database"}, "ground_state": {"method": "r²SCAN", "program": "dft", "energy_above_hull_meV_per_atom": 38, "magnetic_order": "none"}, "notes_on_the_results": {"notes": ["Of the sites that DFT relaxed, the cheapest is Al1.", "Relaxing moves the nearest atoms: 6 Al by 0.18 Å inwards; 6 Zr by 0.07 Å outwards.", "A learned potential (PET-OMat) gave DFT its first guesses, and found no other low minimum by pushing the atoms around this vacancy. Also relaxed: Al2, 0.08 eV higher (its largest move is Al's 0.14 Å)."]}, "run_times": {"this_property": ["The learned potential PET-OMat, relaxations of a supercell with a vacancy (55 atoms, 2 defect positions): 34 s on 16 vCPUs (AMD EPYC).", "r²SCAN relaxation in a fixed cell, 4 runs (25 k-points, 4 steps): from 23 s (55 atoms) to 2.5 min (55 atoms, spin-polarised) on 16 vCPUs (Intel Xeon), summing to 4.2 min.", "r²SCAN single point, 8 runs (55 atoms): from 24 s (25 k-points) to 8.9 min (200 k-points, spin-polarised) on 16 vCPUs (Intel Xeon), summing to 17 min.", "r²SCAN single point, 2 runs (28 atoms): 10 s (50 k-points) and 1.7 min (400 k-points) on 4 vCPUs (Intel Xeon).", "Together these used 6.0 vCPU-hours.", "Its runs, timed or not, include those on the perfect crystal, but not any shared ones behind its element's energy."]}}